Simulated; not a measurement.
{"formula": "Fe3Co4Ge2", "space_group": "P-3m1", "property": "relaxed structure and formation energy", "method": {"name": "r²SCAN", "program": "dft", "known_error": "On magnetic metals in our tests, it missed measured formation enthalpies by 0.08 eV per atom and volumes by 2% on average. Its competing phases and elements may have used one too. Put on one zero, their energies agreed within 0.13 meV per atom in nine of ten, but about one magnetic run in fifty ended in another state."}, "notes": ["A learned potential took the relaxation's first steps, and DFT finished it. No distortion of lower symmetry was looked for, except any that an order of spins or orbitals brings, so the crystal may be unstable against one.", "The hull is built from a list of measured and predicted phases of these elements, in the same method. Most of those were relaxed by a learned potential and then loosely by DFT, which in a few left the potential's cell as it was.", "In our tests the cohesive energies of 22 transition metals missed by 0.4 eV per atom on average, and a compound carries its elements' errors in proportion.", "The states at the Fermi level are averaged over about 0.1 eV.", "A label such as Fe1 counts that element's sites, in the structure's order.", "The formation energy is relative to ferromagnetic bcc Fe, ferromagnetic fcc Co (lower in r²SCAN than its usual form) and diamond Ge.", "Our list of phases has no other structure of this formula, so none was compared.", "r²SCAN puts the magnetic metals Cr, Fe and Co too low in energy beside many of their compounds, so one that has been made can seem unstable, most of all where that element is among its competing phases. In our tests, the formation energies of CoSb, Co₂P, Zr₂Co, HfCo₂, FeGe, FeSi and Cr₃Si lay about 0.1 to 0.2 eV per atom above measured ones, but those of Pt's alloys with Cr or Fe (CrPt₃, FePt, FePt₃ and Fe₃Pt) lay about as far below.", "r²SCAN can give a metal moments that are too large, or that the real one lacks, and can choose the wrong order."], "values": {"formation_energy_eV_per_atom": -0.16, "energy_above_hull_meV_per_atom": 33, "cohesive_energy_eV_per_atom": 4.68, "band_gap_eV": 0.0, "states_at_fermi_level_per_eV_per_atom": 0.53, "unenhanced_sommerfeld_coefficient_mJ_per_K2_per_mol_of_atoms": 1.24, "density_g_per_cm3": 8.72, "volume_Å3_per_atom": 11.6, "magnetic_order": "ferromagnetic", "kind_of_order_is_decided_in_this_method": true, "net_moment_μB_per_formula_unit": 14.5, "dimensions_of_bonding": 3, "is_polar": false, "nearest_neighbours_Å": {"Fe–Co": 2.45, "Co–Ge": 2.46}, "neighbours": {"Fe1": "8 Co (6 at 2.46 and 2 at 2.48 Å) and 6 Ge at 2.85 Å", "Fe2": "7 Co (3 at 2.45, 1 at 2.46 and 3 at 2.89 Å), 3 Fe at 2.50 Å and 4 Ge (1 at 2.54 and 3 at 2.82 Å)", "Co1": "7 Fe (3 at 2.45, 1 at 2.48 and 3 at 2.89 Å), 3 Ge at 2.46 Å and 4 Co (1 at 2.50 and 3 at 2.86 Å)", "Co2": "4 Fe at 2.46 Å, 4 Ge (1 at 2.46 and 3 at 2.47 Å) and 6 Co (3 at 2.82 and 3 at 2.86 Å)", "Ge": "7 Co (4 at 2.46 and 3 at 2.47 Å) and 7 Fe (1 at 2.54, 3 at 2.82 and 3 at 2.85 Å)"}, "lowest_mixture_of_other_formulas": [{"formula": "Co2FeGe", "space_group": "Fm-3m", "share_of_atoms": 0.792, "formation_energy_eV_per_atom": -0.205, "structure_is_from": "the Materials Project"}, {"formula": "Fe9Co7", "space_group": "Pm-3m", "share_of_atoms": 0.111, "formation_energy_eV_per_atom": -0.205, "structure_is_from": "the Materials Project"}, {"formula": "Fe3Ge", "space_group": "Pm-3m", "share_of_atoms": 0.097, "formation_energy_eV_per_atom": -0.075, "structure_is_from": "the Materials Project"}], "energy_above_that_mixture_meV_per_atom": 33}, "structure": {"cell": {"a": 4.019, "c": 7.465}, "sites": [["Fe", "1a", 0, 0, 0], ["Fe", "2d", "1/3", "2/3", 0.4375], ["Co", "2c", 0, 0, 0.3322], ["Co", "2d", "1/3", "2/3", 0.1077], ["Ge", "2d", "1/3", "2/3", 0.7775]], "relaxed_in": "r²SCAN", "before_relaxation": {"source": "a calculated one from the Alexandria database", "space_group": "P-3m1", "cell": {"a": 4.036, "c": 7.486}, "sites": [["Fe", "1a", 0, 0, 0], ["Fe", "2d", "1/3", "2/3", 0.4433], ["Co", "2c", 0, 0, 0.329], ["Co", "2d", "1/3", "2/3", 0.1086], ["Ge", "2d", "1/3", "2/3", 0.7779]]}}, "notes_on_the_results": {"notes": ["The relaxed crystal is itself among the listed phases, one from Alexandria."]}, "run_times": {"relaxation_and_ground_state": ["The learned potential PET-OMat, first guess at the structure, which DFT may not use (9 atoms): 14 s on 4 vCPUs (AMD EPYC).", "r²SCAN single point, 6 runs (9 atoms): from 9 s (108 k-points, spin-polarised) to 22 s (576 k-points, spin-polarised, light settings) on 4 vCPUs (AMD EPYC), summing to 1.7 min.", "r²SCAN single point, 16 runs (spin-polarised): from 10 s (18 atoms, 288 k-points, light settings) to 36 s (36 atoms, 144 k-points, light settings) on 16 vCPUs (AMD EPYC), summing to 5.0 min.", "r²SCAN relaxation, 5 runs (spin-polarised): from 14 s (9 atoms, 405 k-points, 6 steps) to 76 s (36 atoms, 96 k-points, 7 steps) on 16 vCPUs (AMD EPYC), summing to 2.9 min.", "r²SCAN single point, with its SCF unconverged, 6 runs (9 atoms, 576 k-points, spin-polarised, light settings): 2.5 to 5.1 min each on 4 vCPUs (AMD EPYC), summing to 21 min.", "r²SCAN single point, with its SCF unconverged, 4 runs (18 atoms, 288 k-points, spin-polarised, light settings): 3.7 to 5.4 min each on 16 vCPUs (AMD EPYC), summing to 18 min.", "r²SCAN single point, 11 runs (spin-polarised, light settings): from 22 s to 2.9 min (both of those: 18 atoms, 288 k-points) on 16 vCPUs (AMD EPYC), summing to 19 min.", "r²SCAN single point, 5 runs (18 atoms, 288 k-points, spin-polarised, light settings): 2.8 to 6.0 min each on 32 vCPUs (AMD EPYC), summing to 22 min.", "r²SCAN single point with band energies (9 atoms, 1,029 k-points, bands at 257 k-points, spin-polarised): 21 s on 16 vCPUs (AMD EPYC).", "Together these used 25 vCPU-hours."]}}